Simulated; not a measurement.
{"formula": "Sc3CuGe3", "space_group": "C2/m", "property": "orbital make-up of the electronic states", "method": {"name": "r²SCAN, with Löwdin's projections of the states", "program": "our DFT code", "known_error": "In our tests on 61 crystals, our DFT code and VASP agreed within 0.05 eV on a centre and 1 point on a share nine times in ten, but another choice of orbitals often changes a share by 10 to 60% of itself, and typically moves a centre by 0.1 eV, or by 0.3 for an early metal's d and 0.7 for a metal's p."}, "notes": ["Our DFT code projects the states on free atoms' orbitals, made orthogonal by Löwdin's method, and our own script averages over energy, so counts and shares are approximate.", "A shell's centre is the mean energy of the middle 80% of its filled states, over all its element's atoms, and its marks are the means around their 10% and 90% points. Its count includes its share of the bonds, so a formally empty shell has one too.", "Energies are from the Fermi level, and states are counted down to −12 eV, or −17 for Sc 3d, Ge 4s and Ge 4p. A shell may have gaps between its marks, so its centre is a mean and needn't be a level. Weight in a distant band can pull a mark far out, and the centre too.", "Densities of states are of both spins, and are converged to about 5%, except beside narrow peaks and in dips. Those at the Fermi level are averaged over about 0.1 eV, so beside a steep edge they take in its tail.", "The rest of the states lies in shells that aren't named, such as most elements' outer s, or in no orbital, as between the atoms. Most metals' empty p shells aren't projected on, so their neighbours' counts and shares take in part of that weight.", "The d shell of Sc is wide enough to take in part of the neighbours' states, so its weight in the filled states and at the Fermi level can be too high."], "values": {"filled_shells": {"Sc 3d": {"electrons_per_atom": 1.9, "centre_eV": -1.97, "lower_mark_eV": -6.4, "upper_mark_eV": -0.3}, "Cu 3d": {"electrons_per_atom": 9.7, "centre_eV": -3.92, "lower_mark_eV": -4.7, "upper_mark_eV": -2.8}, "Ge 4s": {"electrons_per_atom": 1.4, "centre_eV": -9.16, "lower_mark_eV": -11.1, "upper_mark_eV": -5.0}, "Ge 4p": {"electrons_per_atom": 3.3, "centre_eV": -3.2, "lower_mark_eV": -6.4, "upper_mark_eV": -1.2}}, "states_at_the_fermi_level_per_eV_per_atom": 0.46, "mean_states_per_eV_per_atom_in_ranges_from_the_fermi_level": {"−1.5 to 0 eV": 0.41, "−0.3 to 0 eV": 0.38, "0 to 0.3 eV": 0.64, "0 to 1.5 eV": 0.51}, "shares_at_the_fermi_level_percent": {"Sc 3d": 72, "Ge 4p": 16, "Cu 3d": 3, "Ge 4s": 1, "the rest": 8}, "states_at_the_fermi_level_per_eV_per_atom_of_its_element": {"Sc 3d": 0.78, "Cu 3d": 0.1, "Ge 4s": 0.011, "Ge 4p": 0.17}}, "structure": {"cell": {"a": 10.046, "b": 4.044, "c": 13.106, "beta": 109.95}, "sites": [["Sc", "4i", 0.0289, 0, 0.38], ["Sc", "4i", 0.0995, 0, 0.923], ["Sc", "4i", 0.2391, 0, 0.2241], ["Cu", "4i", 0.2628, 0, 0.6047], ["Ge", "4i", 0.3657, 0, 0.4506], ["Ge", "4i", 0.373, 0, 0.9239], ["Ge", "4i", 0.4751, 0, 0.7672]], "relaxed_in": "r²SCAN", "starting_structure": "a calculated one from the Alexandria database"}, "ground_state": {"method": "r²SCAN", "program": "our DFT code", "energy_above_hull_meV_per_atom": 32, "magnetic_order": "none"}, "notes_on_the_results": {"notes": ["Within 1.5 eV of the Fermi level the density of states, per eV and atom and averaged over about 0.1 eV, is highest (0.67) at +0.15 eV. Within 1.5 eV of the Fermi level it is lowest (0.28) at −1.45 eV."]}, "run_times": {"this_property": ["Our DFT code, r²SCAN single point with density of states (14 atoms, 10×10×10 k-mesh, 18×18×18 k-mesh for the density of states): 3.6 min on 16 vCPUs (AMD EPYC)."]}}